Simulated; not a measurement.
{"formula": "Zr2FeGe", "space_group": "P2_1/m", "property": "Bader charges", "method": {"name": "r²SCAN, with Bader's analysis of the density", "program": "our DFT code", "known_error": "In our tests on over 100 crystals, our DFT code's and VASP's mean charges of an element differed by 0.01 e in the median, and by about 0.3 e at most, in perchlorates, where our DFT code's match a calculation with all the electrons."}, "notes": ["A Bader charge is not an oxidation state: in a salt it's usually smaller, and in an alloy it also counts how the atoms share the space.", "Our own script averages the atoms' charges, and gives any maximum of the density on a bond between two like atoms of a non-metal or metalloid to those atoms.", "Electrons between the atoms, as in an electride, count as an atom's unless the density has a maximum there.", "The remaining notes are on the crystal's structure and ground state.", "r²SCAN puts the magnetic metals Cr, Fe and Co too low in energy beside many of their compounds, so one that has been made can seem unstable, most of all where that element is among its competing phases.", "r²SCAN can give a metal moments that are too large, or that the real one lacks, and can choose the wrong order."], "structure": {"cell": {"a": 5.481, "b": 3.973, "c": 7.102, "beta": 109.35}, "sites": [["Zr", "2e", 0.2052, 0.25, 0.4381], ["Zr", "2e", 0.2108, 0.25, 0.914], ["Fe", "2e", 0.6594, 0.25, 0.286], ["Ge", "2e", 0.6539, 0.25, 0.7896]], "relaxed_in": "r²SCAN", "starting_structure": "a guess, made by putting other elements into a known structure and scaling its cell"}, "values": {"mean_charges_e": {"Zr": 1.35, "Fe": -1.14, "Ge": -1.56}, "mean_basin_volumes_Å3": {"Zr": 15.6, "Fe": 18.9, "Ge": 22.9}}, "ground_state": {"method": "r²SCAN", "program": "our DFT code", "energy_above_hull_meV_per_atom": 150, "magnetic_order": "antiferromagnetic"}, "run_times": {"this_property": ["Our DFT code, r²SCAN single point with Bader charges (8 atoms, 616 k-points, spin-polarised): 1.7 min on 16 vCPUs (AMD EPYC)."]}}